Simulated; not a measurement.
{"formula": "BaMoO4", "space_group": "C2/m", "property": "band gap", "method": {"name": "HSE06, without phonons or spin–orbit coupling, but for the values that name the coupling", "program": "dft"}, "notes": ["Coordinates of k are in the reciprocal axes of the conventional cell."], "caution": "The crystal's structure or ground state is in some doubt; see the notes after the results.", "values": {"band_gap_eV": 5.39, "gap_type": "indirect, but nearly direct", "valence_top_at": "zone-boundary point k = (0, 0, 0.5)", "conduction_bottom_at": "Γ", "least_direct_gap_eV": 5.4, "least_direct_gap_at": "Γ", "band_gap_with_spin_orbit_eV": 5.39}, "measured": ["Measured on BaMoO4 (I41/a): band gap 4.43 eV (Urbach fit of absorption edge).", "Measured on BaMoO4 (scheelite, I41/a): optical gap 4.5 eV (powder, ball-milled 5 h at 500 rpm, crystallite size 24 nm, UV-Vis absorption).", "Measured on BaMoO4 (I41/a): optical gap 4.43 eV (at an unstated temperature, by optical absorption, on a single crystal).", "Measured on BaMoO4 (scheelite, I41/a): optical gap 4.47 eV (powder, ball-milled 30 min at 850 rpm, crystallite size 27 nm, UV-Vis absorption).", "Measured on BaMoO4 (scheelite, I41/a): optical gap 4.3 eV (powder, solid-state synthesis at 900 C, crystallite size 154 nm, UV-Vis absorption)."], "structure": {"cell": {"a": 10.31, "b": 11.833, "c": 7.429, "beta": 83.18}, "sites": [["Ba", "4g", 0, 0.1971, 0], ["Ba", "4i", 0.3182, 0, 0.3434], ["Mo", "4h", 0, 0.207, 0.5], ["Mo", "4i", 0.2991, 0, 0.8743], ["O", "4i", 0.1309, 0, -0.1541], ["O", "4i", 0.4007, 0, 0.6667], ["O", "8j", 0.1023, 0.1259, 0.3418], ["O", "8j", 0.0912, 0.2875, 0.6417], ["O", "8j", 0.1686, 0.3797, -0.0029]], "relaxed_in": "r²SCAN", "starting_structure": "a guess, made by putting other elements into another crystal's structure, and relaxing or resizing it with learned potentials"}, "ground_state": {"method": "r²SCAN", "program": "dft", "energy_above_hull_meV_per_atom": 65, "band_gap_eV": 4.29, "magnetic_order": "none"}, "notes_on_the_results": {"notes": ["Spin–orbit coupling doesn't change the gap in r²SCAN on this structure, and so is taken not to change HSE06's.", "The remaining notes are on the crystal's structure and ground state.", "The crystal's relaxation moved far from the starting structure.", "The crystal lies 65 meV per atom above another structure of this formula, a measured one (COD 2300459) in space group I4_1/a."], "on_the_method": {"known_error": "In our tests on 35 oxides of early transition metals to which it gave over 4 eV, HSE06's gap was always wider than the measured one, mostly an edge of absorption, by 1.0 eV on average."}}, "run_times": {"this_property": ["HSE06 single point with band energies (24 atoms, 18 k-points, bands at 4 k-points): 23 s on 16 vCPUs (AMD EPYC).", "r²SCAN+SOC single point with band energies (24 atoms, 24 k-points, with a search for the band edges over many further k-points): 33 s on 16 vCPUs (AMD EPYC).", "Together these used 15 vCPU-minutes.", "Of these, the runs added for a study of the band edges with spin–orbit coupling (methods run: r²SCAN+SOC) used 8.8 vCPU-minutes.", "A calculation may also rest on runs that weren't added for it."]}}